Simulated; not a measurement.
{"formula": "CaFe5As3", "space_group": "P2_1/m", "property": "plasma frequency and Fermi velocity", "method": {"name": "r²SCAN", "program": "The DFT code and BoltzTraP2 26.3.1", "known_error": "In our tests on 28 metals, its plasma frequencies missed the measured ones by 13% in the median and were mostly too high, most of all in the magnets Fe and FeSn, at 1.7 and 2.6 times the measured."}, "notes": ["BoltzTraP2 interpolated the bands from 216 irreducible k-points. The sums over the Fermi surface are at 300 K, without spin–orbit coupling. The plasma frequency is Drude's, unscreened. All electrons are taken to have one mean free path λ, which isn't calculated. Correlations that make electrons heavier are left out.", "These are the figures of the magnetic order that is given, and can change much with that order.", "The remaining notes are on the crystal's structure and ground state.", "r²SCAN puts the magnetic metals Cr, Fe and Co too low in energy beside many of their compounds, so one that has been made can seem unstable, most of all where that element is among its competing phases.", "r²SCAN can give a metal moments that are too large, or that the real one lacks, and can choose the wrong order."], "structure": {"cell": {"a": 7.256, "b": 3.757, "c": 10.166, "beta": 100.2}, "sites": [["Ca", "2e", 0.1909, 0.25, 0.2745], ["Fe", "2e", 0.1015, 0.25, 0.5979], ["Fe", "2e", 0.3805, 0.25, 0.0063], ["Fe", "2e", 0.4499, 0.25, 0.5912], ["Fe", "2e", 0.6876, 0.25, 0.2468], ["Fe", "2e", 0.8709, 0.25, 0.9958], ["As", "2e", 0.1007, 0.25, 0.8397], ["As", "2e", 0.568, 0.25, 0.832], ["As", "2e", 0.7542, 0.25, 0.5041]], "relaxed_in": "r²SCAN", "starting_structure": "a measured one from the Crystallography Open Database"}, "values": {"plasma_frequency_eV": 2.04, "rms_fermi_velocity_1e5_m_per_s": 2.44, "resistivity_times_mean_free_path_1e-16_ohm_m2": 31.6, "lowest_plasma_frequency_eV": 1.64, "highest_plasma_frequency_eV": 2.37, "resistivity_times_mean_free_path_along_best_axis_1e-16_ohm_m2": 23.3, "resistivity_times_mean_free_path_along_worst_axis_1e-16_ohm_m2": 45.8, "spin_polarisation_of_current_percent": 32}, "ground_state": {"method": "r²SCAN", "program": "dft", "energy_above_hull_meV_per_atom": 41, "magnetic_order": "ferrimagnetic"}, "notes_on_the_results": {"notes": ["The plasma frequency is 2.37 eV along b, 2.03 along a and 1.64 normal to the ab plane, with a root mean square of 2.04.", "The resistivity times λ is 23.3 × 10⁻¹⁶ Ω m² along b, 33.1 along a and 45.8 normal to the ab plane, with a harmonic mean of 31.6.", "The mean plasma frequency is 1.66 eV for the majority spin and 1.18 eV for the minority spin, which add in squares. In these sums the two spins have 0.23 and 0.17 states per eV and atom, with root-mean-square velocities of 2.61 and 2.18 × 10⁵ m/s. With one relaxation time, the current's spin polarisation is 32%, in favour of the majority spin."]}, "run_times": {"this_property": ["r²SCAN single point with band energies, 3 runs (18 atoms, 336 k-points, spin-polarised): from 52 s (bands at 88 k-points) to 85 s (bands at 320 k-points) on 16 vCPUs (AMD EPYC), summing to 3.2 min.", "BoltzTraP2, band interpolation and Boltzmann transport, 2 runs (18 atoms, 17 bands): 4 s (88 irreducible k-points) and 4 s (216 irreducible k-points) on 4 vCPUs (AMD EPYC).", "Together these used 51 vCPU-minutes."]}}